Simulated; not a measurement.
{"material": "amorphous Ge₅₉Ti₄₁ oxide", "family": "optical oxide films and glasses", "design": {"base": "Ti", "second": "Ge", "second_percent": 59, "third": null, "third_percent": 0, "fourth": null, "fourth_percent": 0}, "nominal_atomic_percent": {"Ge": 19.67, "O": 66.67, "Ti": 13.67}, "method": "The learned potential PET-MAD-S 1.6 cooled 6 melts of about 102 atoms (starting temperature 3300 to 3500 K) at 73 to 77 K/ps, with its pressure corrected to DFT's, to 45% of their starting temperature, and then to 300 K in a few ps. r²SCAN+rVV10 then relaxed each glass's atoms and volume at 0 K. Springs kept the hot anions from pairing. So fast a quench leaves more disorder than a real glass has, and the composition may really crystallise or unmix. VASP then calculated the cells in r²SCAN+rVV10 at one k-point, without spin. A cell counts as relaxed if no force is over 0.15 eV/Å. A learned potential proposes how the ions follow a strain or a field, and directions in which it slides are pinned. That can leave one cell's modulus a fifth too high. The moduli are Voigt's averages, an upper bound. Neighbours are counted within 1.32 times the cation's usual distance to its three nearest anions, and their means are over the cations. The mean bond length averages each kind of bond's median. The formation energy is from the elements' crystals and molecules, whose runs had their own cutoff and k-meshes, with no correction. The electrons' responses are plain r²SCAN's. The spectrum is of independent electrons on a finer mesh, with the empty bands raised by HSE06's shift. Tauc's line is fitted where α is 30,000 to 200,000 per cm, and no gap is given where it ends well below the cells' lowest transitions. The index is at 633 nm, from ε∞ in a finite field, with that spectrum's dispersion.", "check_against_measurements": {"summary": "Against measurements on dense films and bulk glasses of oxides and oxynitrides, this method's mean error, and its root-mean-square error in a change, were: density 1% low and 5% (45 cases); Young's modulus 18% low and 21% (29 cases); index 1% high and 3% (34 cases); dielectric constant κ 3% low and 37% (76 cases); Tauc gap 13% low and 23% (31 cases, and 1 with no value). Over amorphous materials of all sorts, they were 1% high and 2% for 50 bond lengths, and 1% high and 13% for 53 coordination numbers. No formation energy or thermal conductivity was compared.", "properties": {"density": {"bar": "met", "least_change_taken_as_resolved": "12%"}, "Young's modulus": {"bar": "missed, with an error in a change of 21% (23% among films), against a bar of 11% and 64% for predicting no change", "least_change_taken_as_resolved": "26%"}, "refractive index": {"bar": "missed, with an error in a change of 4.1% among films, against a bar of 3.5% and 19% for predicting no change", "least_change_taken_as_resolved": "7%"}, "dielectric constant κ": {"bar": "missed, with an error in a change of 37% (45% among films), against a bar of 15% and 90% for predicting no change", "least_change_taken_as_resolved": "57%"}, "Tauc gap": {"bar": "missed, with an error in a change of 23%, against a bar of 9% and 39% for predicting no change", "least_change_taken_as_resolved": "26%"}, "mean bond length": {"bar": "missed, with an error in a change of 2.7% among films, against a bar of 2% and 22% for predicting no change", "least_change_taken_as_resolved": "4%"}, "mean coordination number": {"bar": "missed, with an error in a change of 13% (15% among films), against a bar of 10% and 69% for predicting no change", "least_change_taken_as_resolved": "17%"}}}, "density_g_per_cm3": {"mean": 3.846, "standard_error": 0.076, "cells": 6}, "youngs_modulus_gpa": {"mean": 67.462, "standard_error": 3.727, "cells": 6}, "refractive_index": {"mean": 1.917, "standard_error": 0.031, "cells": 4}, "static_dielectric_constant": {"mean": 10.463, "standard_error": 0.673, "cells": 4}, "tauc_gap_ev": {"mean": 4.549, "standard_error": 0.1, "cells": 4}, "mean_coordination": {"mean": 4.586, "standard_error": 0.044, "cells": 6}, "mean_bond_length_angstrom": {"mean": 1.812, "standard_error": 0.009, "cells": 6}, "formation_energy_ev_per_atom": {"mean": -2.345, "standard_error": 0.004, "cells": 6}, "reuss_lower_bound_on_youngs_modulus_gpa": 58.18, "neighbours": {"Ge": {"O": {"number": 4.225, "median_distance_angstrom": 1.759}}, "O": {"Ge": {"number": 1.249, "median_distance_angstrom": 1.759}, "Ti": {"number": 1.044, "median_distance_angstrom": 1.875}}, "Ti": {"O": {"number": 5.108, "median_distance_angstrom": 1.875}}}, "spectrum": {"note": "Near and below the gap it includes the defect states that so fast a quench leaves.", "photon_energy_ev": [3.5, 4.0, 4.5, 5.0, 5.5, 6.0, 6.5, 7.0, 7.5], "epsilon_2": [0.0, 0.0, 0.042, 0.43, 1.688, 3.229, 3.592, 3.426, 3.454]}, "notes_on_the_results": {"remarks": ["HSE06's highest filled and lowest empty levels at Γ, which may be a defect's, lie 4.74, 4.38, 4.22, 4.24 eV apart in the cells. It puts the six levels on each side of the gap 1.27 eV further apart, on average, than r²SCAN does.", "Tauc's line is fitted to the cells' mean r²SCAN spectrum of independent electrons, raised by that much, where α is 30,000 to 200,000 cm⁻¹. α first reaches 10,000 cm⁻¹ at 4.65 eV and 100,000 cm⁻¹ at 5.25 eV.", "The cells' own indices are 1.823, 1.954, 1.956, 1.930, and those cells' mean density is 3.842 g/cm³."]}, "run_times": ["melt and quench on the learned potential PET-MAD-S 1.6 (with VASP's single points, to correct its pressure), 6 runs (99 to 102 atoms): 7,700 to 10,355 s each on 4 vCPUs (AMD EPYC).", "r²SCAN+rVV10 relaxation in VASP, 6 runs (99 to 102 atoms): 899 to 3,751 s each on 16 vCPUs (AMD EPYC, Intel Xeon).", "r²SCAN response to a field in VASP, 4 runs (102 atoms): 1,910 to 3,862 s each on 16 vCPUs (AMD EPYC).", "r²SCAN+rVV10 force constants in VASP, 4 runs (102 atoms): 1,395 to 1,900 s each on 16 vCPUs (AMD EPYC).", "r²SCAN+rVV10 elastic constants in VASP, 6 runs (99 to 102 atoms): 1,577 to 3,533 s each on 16 vCPUs (AMD EPYC, Intel Xeon).", "HSE06 levels in VASP, 4 runs (102 atoms): 337 to 503 s each on 16 vCPUs (AMD EPYC, Intel Xeon).", "r²SCAN optical spectrum in VASP, 4 runs (102 atoms): 819 to 1,190 s each on 16 vCPUs (AMD EPYC)."]}